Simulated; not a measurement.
{"formula": "Sc2In3UTe6", "space_group": "C2/m", "property": "relaxed structure and formation energy", "method": {"name": "r²SCAN+rVV10", "program": "dft", "known_error": "On compounds of Pa to Cm in our tests, with or without rVV10, it missed over 50 measured formation enthalpies by 0.07 to 0.08 eV per atom and 147 volumes by 2.2% on average. Its competing phases and elements may have used any of our builds. Put on one zero, their energies agreed within 0.13 meV per atom in nine of ten, but about one magnetic run in fifty ended in another state."}, "notes": ["A learned potential took the relaxation's first steps, and DFT finished it. No distortion of lower symmetry was looked for, except any that an order of spins or orbitals brings, so the crystal may be unstable against one.", "The values with spin–orbit coupling rest on a further run, with no atom moved and the spins started along c. All the others leave it out. With Pa to Cm we haven't tested the coupling's effect on the formation energy against measurement, and it can differ much between functionals and between programs.", "The hull is built from a list of measured and predicted phases of these elements, in the same method. Most of those were relaxed by a learned potential and then loosely by DFT, which in a few left the potential's cell as it was.", "In our tests the cohesive energies of 22 transition metals missed by 0.4 eV per atom on average, and a compound carries its elements' errors in proportion.", "In our tests the cohesive energies of Th to Cm missed by up to 1 eV per atom.", "A label such as In1 counts that element's sites, in the structure's order.", "Our list of phases has no other structure of this formula, so none was compared.", "A partly filled 5f shell has several states in r²SCAN, and a calculation can end in one that is up to 0.1 eV per atom above the lowest, with another gap and another ranking of the magnetic orders. In our tests, r²SCAN's volumes for metals with moments on uranium ran from 4% too small to 7% too large.", "The moments on uranium are the spins alone, without the orbital moment, which opposes the spin and is usually as large or larger. The real moments on uranium, and their order, may be quite different, and in many such metals they vanish.", "Uranium has no stable isotope, so this crystal is radioactive.", "r²SCAN+rVV10 can give a metal moments that are too large, or that the real one lacks, and can choose the wrong order."], "caution": "Some of these results are doubtful; see the notes after them.", "structure": {"cell": {"a": 7.446, "b": 12.851, "c": 8.345, "beta": 107.23}, "sites": [["Sc", "4g", 0, 0.1676, 0], ["In", "2c", 0, 0, 0.5], ["In", "4h", 0, 0.34, 0.5], ["U", "2b", 0, 0.5, 0], ["Te", "4i", 0.2184, 0, 0.2115], ["Te", "8j", 0.2485, 0.3245, 0.2186]], "relaxed_in": "r²SCAN+rVV10", "before_relaxation": {"source": "a calculated one from the Alexandria database", "space_group": "C2/m", "cell": {"a": 7.424, "b": 12.834, "c": 8.488, "beta": 106.96}, "sites": [["Sc", "4g", 0, 0.1676, 0], ["In", "2c", 0, 0, 0.5], ["In", "4h", 0, 0.3387, 0.5], ["U", "2b", 0, 0.5, 0], ["Te", "4i", 0.2227, 0, 0.2104], ["Te", "8j", 0.2452, 0.3267, 0.2151]]}}, "values": {"formation_energy_eV_per_atom": -0.895, "energy_above_hull_meV_per_atom": 50, "cohesive_energy_eV_per_atom": 4.01, "band_gap_eV": 0.0, "states_at_fermi_level_per_eV_per_atom": 0.04, "unenhanced_sommerfeld_coefficient_mJ_per_K2_per_mol_of_atoms": 0.09, "density_g_per_cm3": 6.26, "volume_Å3_per_atom": 31.78, "magnetic_order": "ferromagnetic", "kind_of_order_is_decided_in_this_method": false, "net_moment_μB_per_formula_unit": 3.01, "formation_energy_with_spin_orbit_eV_per_atom": -0.878, "band_gap_with_spin_orbit_eV": 0.0, "states_at_fermi_level_with_spin_orbit_per_eV_per_atom": 0.05, "dimensions_of_bonding": 3, "is_polar": false, "nearest_neighbours_Å": {"Sc–Te": 2.95, "U–Te": 3.12, "In–Te": 3.28}, "neighbours": {"Sc": "6 Te (2 at 2.95, 2 at 2.97 and 2 at 2.98 Å) [ScTe₆ octahedron, angles 86 to 94°]", "In1": "6 Te (2 at 3.28 and 4 at 3.39 Å) [InTe₆ octahedron, angles 78 to 102°]", "In2": "6 Te (2 at 3.30, 2 at 3.38 and 2 at 3.40 Å) [InTe₆ octahedron, angles 77 to 105°]", "U": "6 Te (2 at 3.12 and 4 at 3.14 Å) [UTe₆ octahedron]", "Te1": "2 Sc at 2.95 Å, 1 U at 3.12 Å and 3 In (1 at 3.28 and 2 at 3.38 Å)", "Te2": "2 Sc at 2.97 and 2.98 Å, 1 U at 3.14 Å and 3 In (1 at 3.30, 1 at 3.39 and 1 at 3.40 Å)"}, "lowest_mixture_of_other_formulas": [{"formula": "ScUTe3", "space_group": "Cmcm", "share_of_atoms": 0.417, "formation_energy_eV_per_atom": -1.284, "structure_is_by_analogy": true}, {"formula": "In4Te3", "space_group": "Pnnm", "share_of_atoms": 0.292, "formation_energy_eV_per_atom": -0.377, "structure_is_from": "the Materials Project"}, {"formula": "Sc2Te3", "space_group": "Fddd", "share_of_atoms": 0.208, "formation_energy_eV_per_atom": -1.442, "structure_is_from": "the Materials Project"}, {"formula": "In", "share_of_atoms": 0.083}], "energy_above_that_mixture_meV_per_atom": 50}, "notes_on_the_results": {"notes": ["The states at the Fermi level are averaged over about 0.1 eV. Its bands overlap so little that this average may be what gives it most of them, so they and the Sommerfeld coefficient are only rough.", "Through its 6 Te, Sc shares edges with 3 Sc, 6 In and 3 U, and corners with 6 In. Through its 6 Te, each In shares edges with 4 Sc, 6 In and 2 U, and corners with 4 Sc and 2 U. Through its 6 Te, U shares edges with 6 Sc and 6 In, and corners with 6 In.", "The formation energy is relative to hcp Sc (ferromagnetic in r²SCAN+rVV10, unlike the real metal; the moments lower that metal by about 40 meV per Sc atom), fcc In, α-U and trigonal Te.", "The magnetic order is undecided, since the lowest states are too close to rank with confidence.", "It has no gap, as the valence and conduction bands overlap, by at least 0.17 eV. DFT can miss strong correlation in the 5f bands of uranium, so the real states at the Fermi level may be quite different.", "With spin–orbit coupling it has no gap, as the valence and conduction bands, of both spins together, overlap by at least 0.24 eV. Without it there is none, as they overlap by at least 0.17 eV. The two overlaps come from different k-points, so a change in them needn't all be the coupling's.", "Its bands, in r²SCAN+rVV10, touch or overlap only slightly, and that functional can close a real gap."]}, "run_times": {"relaxation_and_ground_state": ["The learned potential PET-OMat, first guess at the structure, which DFT may not use (12 atoms): 12 s on 4 vCPUs (Intel Xeon).", "r²SCAN+rVV10 single point (12 atoms, 3×3×3 k-mesh, spin-polarised): 4.7 min on 4 vCPUs (Intel Xeon).", "r²SCAN+rVV10 single point, 9 runs (spin-polarised): from 58 s (12 atoms, 128 k-points, light settings) to 3.4 min (24 atoms, 50 k-points, light settings) on 16 vCPUs (Intel Xeon), summing to 16 min.", "r²SCAN+rVV10 relaxation, 2 runs (12 atoms, spin-polarised): 6.5 min (48 k-points, 8 steps) and 8.5 min (240 k-points, 2 steps) on 16 vCPUs (Intel Xeon).", "r²SCAN+rVV10 relaxation, 2 runs (24 atoms, 120 k-points, spin-polarised): 69 min (5 steps) and 88 min (2 steps) on 32 vCPUs (Intel Xeon).", "r²SCAN+rVV10 single point, 5 runs: from 13 s (12 atoms, 100 k-points, light settings) to 3.3 min (12 atoms, 280 k-points, spin-polarised) on 16 vCPUs (Intel Xeon), summing to 9.8 min.", "r²SCAN+rVV10 relaxation, with its SCF unconverged, 2 runs (24 atoms, 120 k-points, spin-polarised): 43 min and 44 min (1 step) on 16 vCPUs (Intel Xeon).", "r²SCAN+rVV10 single point with band energies, 3 runs (12 atoms, 280 k-points, spin-polarised): from 2.9 min (bands at 17 k-points) to 5.0 min (bands at 75 k-points) on 16 vCPUs (Intel Xeon), summing to 12 min.", "r²SCAN+rVV10 single point with density of states (12 atoms, 48 k-points, 384-point k-mesh for the density of states, spin-polarised): 40 s on 16 vCPUs (Intel Xeon).", "r²SCAN+rVV10+SOC single point with density of states (12 atoms, 48 k-points, 384-point k-mesh for the density of states): 35 min on 16 vCPUs (Intel Xeon).", "r²SCAN+rVV10+SOC single point with band energies (12 atoms, 48 k-points, bands at 13 k-points): 2.2 min on 16 vCPUs (Intel Xeon).", "Together these used 131 vCPU-hours."]}}